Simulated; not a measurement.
{"formula": "MnPaP2N6", "space_group": "C2/c", "property": "effective masses", "method": {"name": "r²SCAN without spin–orbit coupling or phonons, as the bare bands' conductivity masses, averaged over each edge's carriers at 300 K", "program": "The DFT code and BoltzTraP2 26.3.1"}, "notes": ["A carrier's mass is the harmonic mean over directions.", "The distance to the next band is the least at one k-point, among the states within 0.1 eV of the edge.", "The moments are held in their order, which a real crystal may have lost at 300 K. Another order, even of nearly the same energy, can halve or double a heavy mass.", "In reality an actinide's 5f bands are much changed by spin–orbit coupling and by correlation, which are left out, so the figures for any edge that is made of them are only a rough guide.", "Coordinates of k are in the reciprocal axes of the conventional cell.", "The remaining notes are on the crystal's structure and ground state.", "Few compounds of Pa have been made, so a missing competing phase is likelier than usual.", "r²SCAN can choose the wrong magnetic order, or give one to a crystal that really has none."], "caution": "Some of these results are doubtful; see the notes after them.", "structure": {"cell": {"a": 9.848, "b": 8.957, "c": 5.188, "beta": 107.22}, "sites": [["Mn", "4e", 0, 0.092, 0.25], ["Pa", "4e", 0, 0.6947, 0.25], ["P", "8f", 0.2133, 0.4095, 0.2796], ["N", "8f", 0.1147, 0.0956, 0.6297], ["N", "8f", 0.132, 0.258, 0.1562], ["N", "8f", 0.1498, 0.47, 0.5225]], "relaxed_in": "r²SCAN", "starting_structure": "a calculated one from the Alexandria database"}, "values": {"electron_mass_mₑ": 3.9, "electron_masses_by_direction_mₑ": {"at 25° from the normal to the ab plane": 2.0, "along b": 6.4, "at 2° from [10−1]": 9.3}, "electron_density_of_states_mass_mₑ": 3.9, "effective_density_of_conduction_states_at_300_K_per_cm3": 1.9e+20, "conduction_bottom_at": "Γ", "distance_to_the_next_conduction_band_of_its_spin_eV": 0.38, "hole_mass_mₑ": 6.0, "hole_masses_by_direction_mₑ": {"at 8° from a": 4.4, "along b": 4.6, "at 8° from the normal to the ab plane": 18}, "hole_density_of_states_mass_mₑ": 7.5, "effective_density_of_valence_states_at_300_K_per_cm3": 5.2e+20, "valence_top_at": "zone-boundary point k = (1, 0, −0.5)", "distance_to_the_next_valence_band_of_its_spin_eV": 1.26}, "ground_state": {"method": "r²SCAN", "program": "dft", "energy_above_hull_meV_per_atom": 0, "magnetic_order": "antiferromagnetic"}, "notes_on_the_results": {"notes": ["The gap of these bands, 0.84 eV, is well under HSE06's, 2.21, but HSE06 can overstate the gaps of such compounds, so either may be the nearer.", "The remaining notes are on the crystal's structure and ground state.", "Without a U, the gap in r²SCAN of a compound with moments on an open d shell can be several times too narrow."], "on_the_method": {"known_error": "We have no test on magnets or on bands as narrow as its electrons' and holes', whose masses depend strongly on the functional, and whose real carriers often hop as small polarons."}}, "run_times": {"this_property": ["r²SCAN single point with band energies, 4 runs (20 atoms, 168 k-points, spin-polarised): from 66 s (bands at 320 k-points) to 2.1 min (bands at 295 k-points) on 16 vCPUs, summing to 6.8 min.", "BoltzTraP2, band interpolation and Boltzmann transport (20 atoms, 6 bands, 339 irreducible k-points): 5 s on 4 vCPUs (AMD EPYC).", "Together these used 1.8 vCPU-hours."]}}